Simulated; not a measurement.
{"molecule": "Mo(CO)5(thf)", "what": "The cross section and rate for the ionisation of pentacarbonyl(tetrahydrofuran)molybdenum by electrons, with its polarisability, in the gas", "formula": "C9H8MoO6", "ligands": {"CO": "carbonyl", "thf": "tetrahydrofuran"}, "about": "Each species is calculated as one molecule in vacuum, in its lowest form found. Molecules are chosen to fill series, and some have never been made.", "series": ["The ions of Mo(CO)5L (L neutral), in the gas"], "method": {"structure": "The lowest form found of the neutral, a singlet, from starts that the learned potential OrbMol-v2 proposed. It was relaxed in ωB97X-D3(BJ), in PySCF.", "cross_section": "The binary-encounter-Bethe (BEB) model of Kim and Rudd (Phys. Rev. A 50, 3954), a formula with no fitted constant, on the binding and kinetic energies of Hartree–Fock orbitals from PySCF 2.15.1. Those are in def2-TZVP. The level with the largest share (100%) of the orbital that ωB97X-D3(BJ)'s ion lacks is moved to ωB97M-V's vertical ionisation energy, as is any that lies above that, and the others keep Hartree–Fock's energies, which are often too deep. The rates depend strongly on those levels, so they're rougher than the peak. It's the total over all the ions that a collision gives, but leaves out excitation followed by autoionisation. Orbitals of like energies are listed together. Atoms beyond Ne have that basis uncontracted, and SBKJC core potentials, after Huo and Kim (Chem. Phys. Lett. 319, 576). Ionisation from those cores is left out.", "on_G₀W₀'s_levels": "The same sum, on ωB97X-D3(BJ)'s orbitals in that basis, with their binding energies from PySCF's G₀W₀ (density-fitted, by analytic continuation), and with no level moved. Each estimates a band of the photoelectron spectrum, without spin–orbit coupling, though beyond about 20 eV a real band often breaks up into satellites. Levels that DFT puts deeper than 40 eV only keep DFT's energies, and are marked so. A level's make-up is Löwdin's, in the free atoms' orbitals.", "dipole_and_polarisability": "ωB97M-V without its VV10 term, in PySCF, with all electrons in x2c-TZVPPall and diffuse functions. The polarisability is the electronic part alone, from the dipole in small static fields."}, "checks_against_measurements": ["On 1 measured peak cross section of a transition metal's compound, BEB on Hartree–Fock's levels is off by 0.30 Å² (2.0%), but that is too few to judge. BEB on G₀W₀'s levels is off by 9.7%.", "The rates, and the cross sections away from the peak, aren't checked.", "On 23 measured first photoelectron bands of transition metals' compounds (mostly closed shells), G₀W₀ is off by a mean of 0.25 eV (2.6%) and at most 0.7 eV, which passes the limit of 5% that was set beforehand. Their deeper levels aren't checked.", "On 16 measured polarisabilities (of hydrides, halides, three metallocenes and OsO4), ωB97M-V is off by a mean of 0.31 Å³ (3.6%), which passes the limit of 6% that was set beforehand, as do its trends. It had no case like this one, so this counts as unchecked."], "vertical_ionisation_energy_eV": {"ωB97M-V": 7.25, "PBE0-D3(BJ)": 7.54, "r²SCAN-D4": 7.62, "B2GP-PLYP-D3(BJ)": 7.66}, "Hartree–Fock_orbitals_[binding_eV,kinetic_eV,electrons]": [[7.9, 46.5, 2, "moved to the ionisation energy"], [8.1, 45.5, 2], [8.3, 43.5, 2], [12.8, 50.0, 2], [13.9, 30.4, 2], [14.0, 39.7, 2], [14.5, 36.0, 2], [15.0, 47.7, 2], [15.5, 52.0, 4], [16.2, 51.0, 6], [16.5, 38.8, 2], [17.0, 43.5, 4], [17.0, 52.7, 6], [17.3, 50.5, 8], [17.4, 42.8, 4], [18.4, 48.0, 2], [19.8, 31.8, 2], [19.8, 38.5, 2], [20.7, 67.1, 2], [21.5, 70.1, 6], [22.1, 60.7, 2], [23.1, 39.1, 4], [28.2, 40.0, 2], [29.9, 40.5, 2], [38.8, 66.3, 2], [39.5, 76.8, 2], [40.7, 77.4, 8], [49.4, 49.0, 6], [80.5, 32.6, 2], [308.3, 436.1, 18], [561.4, 794.4, 12]], "BEB_cross_section_Å²": {"8 eV": 0.163, "10 eV": 1.24, "12 eV": 2.31, "15 eV": 3.86, "20 eV": 8.33, "30 eV": 17.3, "50 eV": 25.8, "70 eV": 28.5, "100 eV": 28.8, "200 eV": 24.1, "500 eV": 14.8, "1000 eV": 9.12}, "its_peak": {"eV": 87, "Å²": 28.9}, "BEB_rate_coefficient_for_Maxwellian_electrons_m³_per_s": {"kT = 2 eV": {"value": 1.3e-15, "with_the_methods'_highest_and_lowest_ionisation_energies": [1.1e-15, 1.3e-15]}, "kT = 3 eV": {"value": 7e-15, "with_the_methods'_highest_and_lowest_ionisation_energies": [6.5e-15, 7e-15]}, "kT = 5 eV": {"value": 3.6e-14, "with_the_methods'_highest_and_lowest_ionisation_energies": [3.5e-14, 3.6e-14]}, "kT = 10 eV": {"value": 1.8e-13, "with_the_methods'_highest_and_lowest_ionisation_energies": [1.8e-13, 1.8e-13]}}, "on_G₀W₀'s_levels": {"G₀W₀_levels_[binding_eV,kinetic_eV,electrons,make-up]": [[7.3, 49.0, 4, "64% Mo 4d, 23% O 2p"], [7.7, 46.8, 2, "63% Mo 4d, 23% O 2p"], [11.2, 53.9, 2, "57% O 2p, 23% H 1s"], [12.9, 46.9, 2, "60% C 2p, 23% O 2p"], [13.1, 30.7, 2, "52% C 2p, 46% H 1s"], [13.2, 52.8, 2, "39% C 2s, 28% C 2p"], [13.3, 40.5, 2, "63% C 2p"], [13.4, 47.2, 4, "44% C 2p, 24% O 2p"], [14.1, 50.5, 2, "29% O 2p, 28% C 2p"], [14.4, 53.2, 4, "64% O 2p, 30% C 2p"], [15.1, 47.3, 2, "33% O 2p, 33% C 2p"], [15.2, 37.7, 2, "47% C 2p, 25% H 1s"], [15.2, 54.1, 6, "62% O 2p, 27% C 2p"], [15.5, 51.4, 12, "57% O 2p, 31% C 2p"], [15.8, 33.2, 2, "56% C 2p, 23% H 1s"], [15.9, 44.6, 2, "39% C 2p, 39% O 2p"], [17.6, 56.8, 2, "42% O 2p, 20% C 2p"], [17.9, 48.8, 2, "36% O 2p, 26% C 2p"], [18.0, 30.5, 2, "58% C 2p"], [18.4, 70.0, 6, "55% O 2p, 20% O 2s"], [18.7, 57.0, 2, "33% O 2p, 27% C 2s"], [20.7, 38.8, 2, "31% C 2p, 29% C 2s"], [20.7, 41.7, 2, "32% C 2s, 28% H 1s"], [24.8, 41.4, 2, "52% C 2s, 21% H 1s"], [25.9, 42.1, 2, "53% C 2s"], [32.9, 66.0, 2, "57% O 2s"], [33.1, 77.9, 2, "58% O 2s"], [34.2, 78.6, 8, "58% O 2s"], [44.1, 49.3, 6, "96% Mo 4p", "DFT's"], [71.1, 32.9, 2, "93% Mo 4s", "DFT's"], [281.9, 435.5, 18, "99% C 1s", "DFT's"], [524.7, 793.7, 12, "100% O 1s", "DFT's"]], "BEB_cross_section_Å²": {"8 eV": 0.309, "10 eV": 1.53, "12 eV": 2.69, "15 eV": 4.9, "20 eV": 11.5, "30 eV": 22.0, "50 eV": 31.2, "70 eV": 33.9, "100 eV": 33.8, "200 eV": 27.9, "500 eV": 16.9, "1000 eV": 10.4}, "its_peak": {"eV": 82, "Å²": 34.2}, "BEB_rate_coefficient_for_Maxwellian_electrons_m³_per_s": {"kT = 2 eV": 1.6e-15, "kT = 3 eV": 9e-15, "kT = 5 eV": 4.7e-14, "kT = 10 eV": 2.3e-13}, "agreement": "Its first level, at 7.28 eV, is within 1% of ωB97M-V's vertical ionisation energy. Its peak is 18% above that on Hartree–Fock's levels, and its rate at kT = 3 eV is 29% above theirs."}, "in_ωB97M-V": {"dipole_moment_D": 7.25, "mean_polarisability_Å³": 26.0}, "atoms_in_ωB97X-D3(BJ)_Å": "Mo 0.000 0.000 0.000; C -1.497 -0.462 -1.182; O -2.377 -0.735 -1.876; C -0.437 1.978 -0.321; O -0.729 3.062 -0.543; C -1.305 -0.042 1.584; O -2.079 -0.084 2.425; C 0.348 -2.007 0.244; O 0.489 -3.138 0.338; C 1.230 0.017 -1.642; O 1.866 0.014 -2.593; C 3.107 1.747 2.858; C 3.772 0.402 2.547; C 3.062 -0.019 1.266; O 1.739 0.537 1.376; C 1.661 1.496 2.447; H 3.547 2.546 2.239; H 3.197 2.044 3.913; H 3.570 -0.323 3.352; H 4.861 0.474 2.417; H 2.965 -1.107 1.144; H 3.542 0.399 0.364; H 1.142 2.389 2.070; H 1.063 1.055 3.263", "run_times": ["ωB97X-D3(BJ) relaxations of a neutral species, with its vibrations, and its single points in four functionals and with spin–orbit coupling, and its ions at that structure, its Hartree–Fock orbitals and its dipole in small fields, in PySCF (24 atoms): 3,843 s on 16 vCPUs (AMD EPYC).", "ωB97X-D3(BJ) single points of a neutral and its cation, with the neutral's Hartree–Fock orbitals and G0W0 levels, in PySCF (24 atoms): 1,476 s on 32 vCPUs (AMD EPYC)."]}